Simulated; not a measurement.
{"film": "amorphous Nb₂O₅", "guest": "Au", "charge": "+1", "method": "Plane-wave PAW DFT in our DFT code, at Γ, in fixed periodic cells with one added atom of the guest. Many starts were proposed by a learned potential, and r²SCAN found every structure here, with a cutoff of 330 eV, coarse grids and a held total spin. Energies are single points at those structures, with a free spin and the program's search for lower electronic states, in r²SCAN, r²SCAN+rVV10 and PBEsol at 570 eV, and in HSE06 and DD-PBE0 at 510 eV. (The cutoffs are smooth, and the program's warnings quote their upper ends, 10% higher.) Another method may prefer another site, spin or path than r²SCAN's. DD-PBE0 is PBE0 with 1/ε∞ of exact exchange, here 0.21. A full shell with a wide gap was tested for a magnetic state only in r²SCAN. There is no spin–orbit coupling, and no thermal or zero-point term. A cell's highest filled and lowest empty Kohn–Sham levels are given where they lie at the guest, shifted for its images, which can put them outside the gap.", "cells": "The film is modelled by 6 periodic cells, with no surface, which were chosen from 8 for a low energy and a wide gap. First the learned potential PET-MAD-S 1.6 quenched them from the melt at a median rate of about 60 K/ps, with springs to keep hot anions from pairing. r²SCAN, in an earlier build of our DFT code, then aged each by keeping whichever of over 100 local disturbances lowered it, and r²SCAN+rVV10 relaxed it to zero stress. This record uses 2 of them.", "check_against_measurements": "This film and charge haven't been checked. In the method's main check, which it missed, singly charged ions' barriers in SiO₂ and As₂Se₃ were about a quarter too low. Six looser comparisons were from 56% too low to 31% too high, and four disputed or doubtful measurements were missed by factors of 2 to 9.", "known_errors": "Cells' barriers scatter by a median 21% of their mean. A missed chain leaves a barrier too high, and a missed site too low. Searched twice as hard from another seed, 11 barriers under 2.8 eV moved by a mean of 7% (37% at worst). Higher ones are usually too high: 11 moved by a mean of 12% (39% at worst), mostly downwards. The RPA, at r²SCAN's structures, differed from 113 full shells' barriers by a mean of 4%, and VASP's r²SCAN from 14 barriers by 1%. In cells four times as large, 9 barriers at charge +1 moved by a mean of 1.4%, and 3 other saddles weren't found again. Real films have rarer and deeper traps, and other defects, than a few small cells do.", "film_alone": {"atoms_in_a_cell": {"Nb": 30, "O": 75}, "density_g_per_cm3": 4.68, "r²SCAN_permittivity_at_Γ_as_a_median_of_three_cells": {"static": 28.26, "optical": 4.8}, "gap_at_Γ_eV": {"r²SCAN": 3.12, "r²SCAN+rVV10": 3.12, "PBEsol": 2.72, "HSE06": 4.12, "DD-PBE0": 4.53}}, "definitions": "A cell's barrier is the highest top on the lowest chain of hops found that takes the guest from its lowest site to a site at least 10 Å away, and counts from the lowest site. The search, in r²SCAN, pulled the guest from the low sites in many directions, ran elastic bands between some of them, converged the saddles that mattered, and relaxed to both sides of each. The other methods were run only at the first site and r²SCAN's one or two highest tops, so they can miss their own highest. It's that atom's own barrier, with no field and no other defect. The charge is the whole cell's, and the barrier has no correction for its images. The film's strain energy is that of its atoms as they stand, with the guest taken away, over the untouched film. Its lasting change compares the last site with the first, each emptied and relaxed. Two of the film's atoms count as bonded up to 0.33 Å over their covalent radii's sum, unless both are Si, Ge, B or P and they share two or more N, O or C neighbours. A bond is listed as broken or made only if their distance also changes by over 0.5 Å, and a metal's contacts with metals, Si or Ge aren't listed.", "this_charge's_mean_energy_over_the_stablest_at_mid-gap_eV": {"r²SCAN": 0.0, "HSE06": 0.0}, "mean_barrier_eV": {"r²SCAN": 1.56, "r²SCAN+rVV10": 1.56, "PBEsol": 1.37, "HSE06": 1.49, "DD-PBE0": 1.49}, "methods_spread_percent_of_r²SCAN's": 12, "methods_agree_on_the_cells'_order": true, "rates": {"about": "log₁₀ of the rate a second of such a move, from each method's mean barrier, with an assumed prefactor of 10¹³ a second, no field, and the film and the charge unchanged. An error of 0.2 eV is 1.5 powers of ten at 400 °C.", "100 °C": {"r²SCAN": -8.1, "r²SCAN+rVV10": -8.1, "PBEsol": -5.5, "HSE06": -7.1, "DD-PBE0": -7.1, "r²SCAN's_slowest_and_fastest_cells": [-9.8, -6.3]}, "400 °C": {"r²SCAN": 1.3, "r²SCAN+rVV10": 1.3, "PBEsol": 2.7, "HSE06": 1.8, "DD-PBE0": 1.8, "r²SCAN's_slowest_and_fastest_cells": [0.3, 2.3]}}, "by_cell": {"cell 1": {"search": "337 pulls and 11 bands met 128 sites and 23 converged saddles, in 8,239 force calls, of which the last 4,113 gained little or nothing.", "barrier_eV": {"r²SCAN": 1.69, "r²SCAN+rVV10": 1.68, "HSE06": 1.64, "DD-PBE0": 1.64}, "r²SCAN": {"lowest_site": {"film's_bonds_changed": {"broken": {"Nb–O": 2}, "made": {"Nb–O": 2}}, "neighbours_Å": "O 2.00, O 2.02, Nb 3.47", "guest's_Bader_charge_e": 0.56, "cell's_moment_μB": 0, "highest_filled_level": {"over_the_film's_valence_edge_eV": 0.48, "share_on_the_guest": 0.59}, "film's_strain_energy_eV": 0.73, "atoms_within_3.6_Å_of_the_guest_xyz": "O 0.71 0.88 -1.65; O -0.73 -0.45 1.83; O -1.29 2.24 0.85; O -3.01 -0.13 0.63; Nb 2.53 1.59 -0.97; O 2.88 0.91 1.01; O 1.61 -2.23 1.67; O 3.06 -0.40 -0.92; Nb -1.14 1.36 2.72; O 1.61 2.85 0.36; Nb -2.35 -1.60 1.95; Nb 3.12 -1.13 1.00; O -1.59 2.49 -1.92; O 0.88 1.78 2.97; O -1.72 -3.00 0.98"}, "highest_top": {"distance_from_the_lowest_site_Å": 6.6, "film's_bonds_changed_since_then": {"broken": {"Nb–O": 2}, "made": {"Nb–O": 2}}, "neighbours_Å": "O 2.06, O 2.25, O 2.33", "guest's_Bader_charge_e": 0.53, "cell's_moment_μB": 0, "highest_filled_level": {"over_the_film's_valence_edge_eV": 0.32, "share_on_the_guest": 0.4}, "film's_strain_energy_eV": 0.84, "atoms_within_3.6_Å_of_the_guest_xyz": "O -1.62 0.82 -0.99; O 1.98 0.34 1.02; O 1.06 -2.04 0.37; O -1.87 -1.76 1.00; O 0.57 2.78 0.18; O 2.07 -0.98 -1.70; Nb -0.65 2.45 -1.32; Nb -2.76 -0.72 -0.17; O 1.13 1.68 -2.07; O 0.47 -1.38 2.70; Nb 2.91 -1.14 0.08; O -2.18 -1.55 -1.75; Nb 1.93 2.23 1.30; Nb -0.12 -2.84 1.54; O -3.30 0.86 1.12"}, "hops": [{"top_eV": 1.13, "top_is": "the highest point of a pull or a band, as no saddle converged", "neighbours_at_the_top_Å": "O 2.07, O 2.08, O 2.38", "next_site_eV": 0.19, "neighbours_there_Å": "O 2.05, O 2.12, O 2.61", "guest_moves_Å": 1.0, "film's_largest_move_Å": 1.1, "lesser_sites_passed": 3}, {"neighbours_at_the_top_Å": "O 2.11, O 2.30, O 2.31", "next_site_eV": 0.37, "neighbours_there_Å": "O 2.00, O 2.04", "guest_moves_Å": 5.9, "film's_largest_move_Å": 1.1, "lesser_sites_passed": 8}, {"top_eV": 1.42, "neighbours_at_the_top_Å": "O 2.12, O 2.18", "next_site_eV": 0.68, "neighbours_there_Å": "O 2.03, O 2.06", "guest_moves_Å": 4.5, "film's_largest_move_Å": 1.2, "lesser_sites_passed": 4}, {"top_eV": 1.23, "top_is": "the highest point of a pull or a band, as no saddle converged", "neighbours_at_the_top_Å": "O 2.18, O 2.30, O 2.37", "next_site_eV": 0.51, "neighbours_there_Å": "O 2.04, O 2.06", "guest_moves_Å": 0.7, "film's_largest_move_Å": 1.0, "lesser_sites_passed": 1}, {"top_eV": 1.69, "neighbours_at_the_top_Å": "O 2.06, O 2.25, O 2.33", "next_site_eV": 0.5, "neighbours_there_Å": "O 2.04, O 2.04, O 2.56", "guest_moves_Å": 8.6, "film's_largest_move_Å": 0.4, "lesser_sites_passed": 9}, {"top_eV": 1.04, "neighbours_at_the_top_Å": "O 2.22, O 2.46, O 2.53", "next_site_eV": 1.0, "neighbours_there_Å": "O 2.12, O 2.17, O 2.53, O 2.62", "guest_moves_Å": 2.1, "film's_largest_move_Å": 0.3, "lesser_sites_passed": 1}], "film's_bonds_changed_at_the_end": {"broken": {"Nb–O": 2}, "made": {"Nb–O": 2}}, "lasting_change_in_the_film_eV": -0.04}}, "cell 2": {"search": "876 pulls and 22 bands met 262 sites and 65 converged saddles, in 23,065 force calls, of which the last 4,101 gained little or nothing. It had gone on from a lower site that was found after it first ended.", "barrier_eV": {"r²SCAN+rVV10": 1.45, "PBEsol": 1.31, "HSE06": 1.34, "DD-PBE0": 1.34}, "r²SCAN": {"lowest_site": {"film's_bonds_changed": {"broken": {"Nb–O": 6}, "made": {"Nb–O": 5}}, "neighbours_Å": "O 2.01, O 2.03", "guest's_Bader_charge_e": 0.56, "cell's_moment_μB": 0, "highest_filled_level": {"over_the_film's_valence_edge_eV": 0.39, "share_on_the_guest": 0.51}, "film's_strain_energy_eV": -0.11, "atoms_within_3.6_Å_of_the_guest_xyz": "O 1.96 0.40 -0.13; O -2.02 -0.20 -0.07; O -0.32 -2.74 0.09; Nb 1.55 2.30 -0.26; O -0.32 2.85 -0.11; O 1.74 0.49 2.35; O -1.28 1.05 -2.48; O 1.59 -2.09 -1.71; Nb -2.76 1.06 -1.28; O 2.31 -2.08 0.89; Nb -2.27 -2.51 -0.13; O 1.20 0.26 -3.27; Nb 3.25 -0.46 1.25; O -2.26 1.76 2.16"}, "highest_top": {"distance_from_the_lowest_site_Å": 4.3, "film's_bonds_changed_since_then": "none", "neighbours_Å": "O 2.10, O 2.14, O 2.47, O 2.62", "guest's_Bader_charge_e": 0.53, "cell's_moment_μB": 0, "highest_filled_level": {"over_the_film's_valence_edge_eV": 0.38, "share_on_the_guest": 0.49}, "film's_strain_energy_eV": -0.07, "atoms_within_3.6_Å_of_the_guest_xyz": "O -1.87 0.47 -0.83; O 1.35 1.29 1.05; O 1.98 -1.11 -0.96; O 0.09 0.64 -2.54; Nb -2.69 0.54 0.83; Nb 2.87 0.15 0.26; O -2.32 -1.27 1.41; O -1.85 1.39 2.22; O 2.81 -0.77 1.82; O 2.75 1.29 -1.68; Nb 1.81 -0.03 -3.03; Nb -1.81 0.96 -2.94"}, "hops": [{"top_eV": 0.4, "neighbours_at_the_top_Å": "O 2.05, O 2.28, O 2.38", "next_site_eV": 0.12, "neighbours_there_Å": "O 2.03, O 2.07", "guest_moves_Å": 1.2, "film's_largest_move_Å": 0.3}, {"top_eV": 1.33, "neighbours_at_the_top_Å": "O 2.06, O 2.15, O 2.56", "next_site_eV": 0.88, "neighbours_there_Å": "O 1.96, O 1.97", "guest_moves_Å": 2.9, "film's_largest_move_Å": 0.4, "lesser_sites_passed": 1}, {"neighbours_at_the_top_Å": "O 2.10, O 2.14, O 2.47, O 2.62", "next_site_eV": 0.46, "neighbours_there_Å": "O 2.07, O 2.09", "guest_moves_Å": 3.1, "film's_largest_move_Å": 0.5, "lesser_sites_passed": 1}, {"top_eV": 1.23, "neighbours_at_the_top_Å": "O 2.10, O 2.21, O 2.30", "next_site_eV": 0.41, "neighbours_there_Å": "O 1.97, O 1.99", "guest_moves_Å": 2.0, "film's_largest_move_Å": 0.5, "lesser_sites_passed": 1}, {"top_eV": 1.26, "neighbours_at_the_top_Å": "O 2.11, O 2.31, O 2.56, Nb 2.73", "next_site_eV": 0.6, "neighbours_there_Å": "O 2.02, O 2.05, O 2.61", "guest_moves_Å": 3.6, "film's_largest_move_Å": 0.4, "lesser_sites_passed": 3}, {"top_eV": 1.03, "neighbours_at_the_top_Å": "O 2.09, O 2.18, O 2.54, O 2.57, O 2.57", "next_site_eV": 0.89, "neighbours_there_Å": "O 2.01, O 2.05, O 2.58", "guest_moves_Å": 1.0, "film's_largest_move_Å": 0.7}], "film's_bonds_changed_at_the_end": {"broken": {"Nb–O": 1}, "made": {"Nb–O": 1}}, "lasting_change_in_the_film_eV": 0.0}}}, "run_times": ["further relaxations at one charge, in r²SCAN at the searches' cutoff, in our DFT code, 2 runs (106 atoms): 74 to 86 s each on one H100.", "a stretch of the search for hops, in r²SCAN at the searches' cutoff, in our DFT code, 3 runs (106 atoms): 934 to 1,289 s each on one H100.", "bands that could complete a lower chain, in r²SCAN at the searches' cutoff, in our DFT code, 3 runs (106 atoms): 29 to 58 s each on one H100.", "single points in r²SCAN, with the search for lower states, in our DFT code, 9 runs (105 to 106 atoms): 92 to 615 s each on 8 vCPUs (AMD EPYC 9755).", "single points in r²SCAN, then r²SCAN+rVV10, then PBEsol, with the search for lower states, in our DFT code, 5 runs (106 atoms): 143 to 198 s each on 8 vCPUs (AMD EPYC 9755).", "single points in HSE06, then DD-PBE0, with the search for lower states, in our DFT code, 5 runs (106 atoms): 16 to 28 s each on one H100.", "relaxations of the film with the guest taken out, in r²SCAN at the searches' cutoff, in our DFT code, 3 runs (105 atoms): 184 to 231 s each on 4 vCPUs (AMD EPYC 9755)."]}